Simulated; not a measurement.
{"formula": "TaFeAs", "space_group": "Pnma", "property": "magnetic moments under pressure", "method": {"name": "r²SCAN, from cells of slightly less and more volume with the shape and atoms relaxed, at 0 K", "program": "dft", "known_error": "In our tests of r²SCAN on three strongly magnetic metals, the net moment's fall with pressure was within 12% of the measured one in two of them, but three times too small in YFe₂, and in 29 crystals whose d ln m/d ln V was 1 or more, another meta-GGA found no magnetic order in half, and typically differed by a factor of two in the rest."}, "notes": ["The values leave out spin–orbit coupling.", "The remaining notes are on the crystal's structure and ground state.", "A real form can lie above another if it is made at high pressure or temperature. DFT can also misrank two forms, as r²SCAN puts rutile above anatase, and hcp Co above bcc.", "r²SCAN puts the magnetic metals Cr, Fe and Co too low in energy beside many of their compounds, so one that has been made can seem unstable, most of all where that element is among its competing phases.", "r²SCAN can give a metal moments that are too large, or that the real one lacks, and can choose the wrong order."], "caution": "The crystal's structure or ground state is in some doubt; see the notes after the results.", "values": {"log_moment_slope_with_log_volume": 9.23, "hydrostatic_bulk_modulus_GPa": 152}, "structure": {"cell": {"a": 6.289, "b": 3.715, "c": 7.152}, "sites": [["Ta", "4c", 0.0214, 0.25, 0.1772], ["Fe", "4c", 0.1464, 0.25, 0.565], ["As", "4c", 0.2746, 0.25, 0.8789]], "relaxed_in": "r²SCAN", "starting_structure": "a calculated one from the Materials Project"}, "ground_state": {"method": "r²SCAN", "program": "dft", "energy_above_hull_meV_per_atom": 160, "magnetic_order": "antiferromagnetic"}, "notes_on_the_results": {"notes": ["With 2% less and more volume (steps of 0.02 in ln V), and the shape and atoms relaxed, in the same magnetic order, the pressure changes by +3.15 and −2.92 GPa, which is a bulk modulus of 152 GPa. Each 1% of volume changes a by 0.30%, b by 0.10% and c by 0.60%.", "The integral of the spin density's size, which is 0.62 μB per atom, changes by −21.29% when squeezed and by +15.64% when stretched, so d ln m/d ln V is 9.23.", "The remaining notes are on the crystal's structure and ground state.", "Another structure of this formula, one from Alexandria in space group F-43m, lies 107 meV per atom below the crystal.", "In its magnetic order, a distortion shifts atoms by up to 0.01 Å, which is averaged out in the structure that is given."]}, "run_times": {"this_property": ["r²SCAN relaxation in a fixed cell, 11 runs (24 atoms, 294 k-points, spin-polarised): from 1.7 min (1 step) to 4.7 min (6 steps) on 16 vCPUs (AMD EPYC), summing to 36 min."]}}